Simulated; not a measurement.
{"formula": "Cs3TbEr2S6", "space_group": "C2/m", "property": "effective masses", "method": {"name": "r²SCAN+rVV10 without spin–orbit coupling or phonons, as the bare bands' conductivity masses, averaged over each edge's carriers at 300 K", "program": "Our DFT code and BoltzTraP2 26.3.1", "known_error": "We have no test with 4f electrons in the core, and in our tests against HSE06 with spin–orbit coupling, r²SCAN's mean masses were 8% off for the electrons of 12 semiconductors and 13% off for the holes of nine, which were mostly too light."}, "notes": ["A carrier's mass is the harmonic mean over directions.", "The distance to the next band is the least at one k-point, among the states within 0.1 eV of the edge.", "Real 4f levels, which are left out, can lie within the gap, and then take the place of a band edge.", "Coordinates of k are in the reciprocal axes of the conventional cell.", "The remaining notes are on the crystal's structure and ground state.", "Tb and Er are calculated as trivalent, with their 4f electrons held in the core, so those moments and levels are left out. Their PAW files are pslibrary's, regenerated with an added f projector that was set by agreement with VASP.", "The gap in r²SCAN+rVV10 is usually too narrow, but the 4f levels that are left out, above all Pr's and Tb's, can really lie inside a wide gap, and make the real one narrower still."], "structure": {"cell": {"a": 6.987, "b": 12.103, "c": 8.347, "beta": 106.2}, "sites": [["Cs", "2a", 0, 0, 0], ["Cs", "4g", 0, 0.334, 0], ["Tb", "2d", 0, 0.5, 0.5], ["Er", "4h", 0, 0.1667, 0.5], ["S", "4i", 0.2237, 0, 0.6819], ["S", "8j", 0.2291, 0.3315, 0.6822]], "relaxed_in": "r²SCAN+rVV10", "starting_structure": "a calculated one from the Alexandria database"}, "values": {"electron_mass_mₑ": 0.47, "electron_masses_by_direction_mₑ": {"along a": 0.43, "along b": 0.43, "normal to the ab plane": 0.55}, "electron_density_of_states_mass_mₑ": 1.1, "effective_density_of_conduction_states_at_300_K_per_cm3": 3e+19, "conduction_bottom_at": "zone-boundary point k = (0.5, 0.5, −0.5)", "distance_to_the_next_conduction_band_eV": 0.6, "hole_mass_mₑ": 0.97, "hole_masses_by_direction_mₑ": {"along a": 0.69, "along b": 0.69, "normal to the ab plane": 4.9}, "hole_density_of_states_mass_mₑ": 1.9, "effective_density_of_valence_states_at_300_K_per_cm3": 6.4e+19, "valence_top_at": "Γ", "distance_to_the_next_valence_band_eV": 0.0}, "ground_state": {"method": "r²SCAN+rVV10", "program": "our DFT code", "energy_above_hull_meV_per_atom": 3, "magnetic_order_without_4f_moments": "none"}, "notes_on_the_results": {"notes": ["Two bands meet at the valence top, to within 5 meV."]}, "run_times": {"this_property": ["Our DFT code, r²SCAN+rVV10 single point with band energies, 6 runs (12 atoms, 30 k-points): from 10 s (bands at 45 k-points) to 21 s (bands at 320 k-points) on 16 vCPUs (Intel Xeon), summing to 1.7 min.", "BoltzTraP2, band interpolation and Boltzmann transport (12 atoms, 6 bands, 608 irreducible k-points): 23 s on 4 vCPUs (AMD EPYC).", "Together these used 28 vCPU-minutes."]}}